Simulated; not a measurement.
{"formula": "Ti8FeCo2", "space_group": "C2/m", "property": "Bader charges", "method": {"name": "r²SCAN, with Bader's analysis of the density", "program": "our DFT code", "known_error": "In our tests on over 100 crystals, our DFT code's and VASP's mean charges of an element differed by 0.01 e in the median, and by about 0.3 e at most, in perchlorates, where our DFT code's match a calculation with all the electrons."}, "notes": ["Sites are numbered by element in the order of the structure's list, and are given only where an element's atoms differ by 0.05 e or more.", "A Bader charge is not an oxidation state: in a salt it's usually smaller, and in an alloy it also counts how the atoms share the space.", "Our own script averages the atoms' charges, and gives any maximum of the density on a bond between two like atoms of a non-metal or metalloid to those atoms.", "Electrons between the atoms, as in an electride, count as an atom's unless the density has a maximum there.", "The remaining notes are on the crystal's structure and ground state.", "r²SCAN puts the magnetic metals Cr, Fe and Co too low in energy beside many of their compounds, so one that has been made can seem unstable, most of all where that element is among its competing phases."], "values": {"mean_charges_e": {"Ti": 0.88, "Fe": -2.54, "Co": -2.24}, "charges_of_unlike_sites_e": {"Ti1": 0.55, "Ti2": 1.04, "Ti3": 0.98, "Ti4": 0.95}, "mean_basin_volumes_Å3": {"Ti": 12.4, "Fe": 24.2, "Co": 20.9}}, "structure": {"cell": {"a": 14.026, "b": 4.337, "c": 5.521, "beta": 100.25}, "sites": [["Ti", "4i", 0.0896, 0, 0.4451], ["Ti", "4i", 0.1671, 0, 0.9603], ["Ti", "4i", 0.3137, 0, 0.6849], ["Ti", "4i", 0.4652, 0, 0.2472], ["Fe", "2a", 0, 0, 0], ["Co", "4i", 0.2923, 0, 0.2714]], "relaxed_in": "r²SCAN", "starting_structure": "a calculated one from the Alexandria database"}, "ground_state": {"method": "r²SCAN", "program": "our DFT code", "energy_above_hull_meV_per_atom": 80, "magnetic_order": "none"}, "run_times": {"this_property": ["Our DFT code, r²SCAN single point with Bader charges (11 atoms, 576 k-points): 35 s on 16 vCPUs (AMD EPYC)."]}}